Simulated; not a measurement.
{"property": "segregation of a dopant, solute or vacancy to a planar fault", "host": "Si", "host_structure": "diamond-cubic", "fault": "intrinsic stacking fault on (1 1 1)", "guest": "Ga on a site of Si, at a charge of −1", "series": ["Guests on sites of Si at the intrinsic stacking fault on (1 1 1) in diamond-cubic Si"], "definition": "A segregation energy is that of the cell with the guest at a site, less that with it at the reference, 12.2 Å from the fault's middle. A negative one means that the fault binds the guest. The cell has a uniform background of opposite charge, and no free carriers. The record is for this charge alone, which needn't be the stable one.", "method": "r²SCAN in VASP 6.6.1, with plane waves and PAW, in a fixed periodic cell of 192 sites, in which the faults lie 25 Å apart and the guest 13.3 Å from its images. The learned potential PET-MAD, which knows no charge, relaxed 24 starts, with the guest or its neighbours pushed off each site. r²SCAN relaxed every atom, from each ideal site, shaken and without symmetry. It took the PAW files Si and Ga_d, and our own optimiser moved the atoms. Any Bader charges are critic2's, on VASP's grid, and any moments are within the PAW spheres. The plane waves had a cutoff of 350 eV, with Gaussian smearing of 0.01 eV, and energies are taken to zero width. The k-mesh was 2×2×1, shifted off Γ. Each final structure was run with and without spin, unless it had closed shells and a gap of over 0.4 eV, and the lower state kept. HSE06 and PBEsol repeated the main sites as single points on r²SCAN's structures, at 350 and 350 eV. The structures were scaled by 0.999 for PBEsol, which brings the pure host to that functional's own volume. HSE06 began from r²SCAN's spin, at the one k-point (¼, ¼, ¼) and with a coarser grid for the orbitals, and its energies add r²SCAN's change from those to its own mesh and grid. There is no spin–orbit coupling, and no vibration or temperature. Neighbours are listed out to 2.87 Å, or to 1.22 times the nearest one's distance if that is more. The clean fault's and the perfect crystal's values are from smaller cells, with their own meshes and cutoffs. VASP's warning BRMIX is harmless where it comes from starting a charged cell with neutral atoms' densities.", "known_errors": "No segregation energy has been checked against a measurement. Wider or longer cells moved ten guests' energies by 0.003 eV (3%) on average, and at most by 0.019. A search with about three times the starts, and harder shakes, changed one of 32 cases drawn at random by over 0.01 eV: an interstitial H, by 0.08. None of those guests had a lone pair. Any checks and tests that are quoted were made in another program, our DFT code, on like cells. On 33 cases in semiconductors, the two programs' segregation energies differed on average by 0.005 eV (2%) in r²SCAN and 0.004 (2%) in HSE06, and at most by 0.04 of 1.5 eV.", "doubts": ["Some of these results are doubtful; see the notes after them."], "segregation_energy_on_the_site_nearest_the_fault's_middle_eV": {"r2SCAN": -0.035, "HSE06": -0.039, "PBEsol": -0.032}, "agreement": "The methods agree on the sign. They span 0.007, or 20% of their mean size.", "sites": [{"height_ang": -0.4, "segregation_energy_eV": {"r2SCAN": -0.035, "HSE06": -0.039, "PBEsol": -0.032}, "r2SCAN": {"without_the_guest": {"stacking": "hexagonal", "neighbours_ang": "3 Si at 2.358, 1 Si at 2.372"}, "neighbours_ang": "3 Si at 2.383, 1 Si at 2.393", "move_off_the_site_ang": 0.01, "bader_charge_e": 0.1, "gap_on_a_mesh_that_misses_the_band_edges_eV": 0.82}}, {"height_ang": -2.77, "segregation_energy_eV": {"r2SCAN": -0.032, "HSE06": -0.035, "PBEsol": -0.03}, "r2SCAN": {"without_the_guest": {"stacking": "hexagonal", "neighbours_ang": "3 Si at 2.357, 1 Si at 2.372"}, "neighbours_ang": "3 Si at 2.378, 1 Si at 2.394", "move_off_the_site_ang": 0.0, "bader_charge_e": 0.1, "gap_on_a_mesh_that_misses_the_band_edges_eV": 0.85}}, {"height_ang": -3.56, "segregation_energy_eV": {"r2SCAN": -0.006}, "r2SCAN": {"without_the_guest": {"stacking": "cubic", "neighbours_ang": "4 Si at 2.356"}, "neighbours_ang": "2 Si at 2.378, 2 Si at 2.381", "move_off_the_site_ang": 0.0, "bader_charge_e": 0.1, "gap_on_a_mesh_that_misses_the_band_edges_eV": 0.84}}, {"height_ang": -5.91, "segregation_energy_eV": {"r2SCAN": -0.002}, "r2SCAN": {"without_the_guest": {"stacking": "cubic", "neighbours_ang": "4 Si at 2.355"}, "neighbours_ang": "4 Si at 2.375", "move_off_the_site_ang": 0.01, "bader_charge_e": 0.1, "gap_on_a_mesh_that_misses_the_band_edges_eV": 0.9}}, {"height_ang": -9.84, "segregation_energy_eV": {"r2SCAN": -0.001}, "r2SCAN": {"without_the_guest": {"stacking": "cubic", "neighbours_ang": "4 Si at 2.355"}, "neighbours_ang": "4 Si at 2.376", "move_off_the_site_ang": 0.0, "bader_charge_e": 0.1, "gap_on_a_mesh_that_misses_the_band_edges_eV": 0.93}}, {"height_ang": -12.19, "role": "the reference", "stands_at_eV": 0.0, "r2SCAN": {"without_the_guest": {"stacking": "cubic", "neighbours_ang": "4 Si at 2.355"}, "neighbours_ang": "4 Si at 2.377", "move_off_the_site_ang": 0.0, "bader_charge_e": 0.1, "gap_on_a_mesh_that_misses_the_band_edges_eV": 0.94}}], "clean_fault_r2SCAN": {"energy_mJ_per_m2": 55.2, "expansion_along_the_normal_ang": 0.042, "volume_for_each_site_ang3": 20.16}, "perfect_crystal_r2SCAN": {"space_group": "Fd-3m (227)", "unstrained_cell_to_which_the_indices_refer": {"a_ang": 5.44, "b_ang": 5.44, "c_ang": 5.44, "alpha": 90.0, "beta": 90.0, "gamma": 90.0}, "bulk_modulus_at_fixed_shape_and_sites_GPa": 98, "unstrained_gap_on_its_own_denser_mesh_eV": 0.78}, "structures_r2SCAN": {"about": "The atoms are those nearest the guest, in Å from it, with z along the fault's normal.", "cell_ang": [[11.54, -6.663, 0.0], [0.0, 13.325, 0.0], [0.0, 0.0, 25.168]], "at_a_height_of_-0.4_ang": ["Ga 0.000 0.000 0.000", "Si 1.943 1.121 0.806", "Si 0.000 -2.243 0.806", "Si -1.943 1.121 0.807", "Si 0.001 0.000 -2.393", "Si -3.853 0.017 0.021", "Si -1.941 3.329 0.021", "Si 1.942 3.328 0.021", "Si -1.912 -3.346 0.021", "Si 1.913 -3.346 0.021", "Si 3.854 0.017 0.021", "Si -1.915 1.106 -3.167", "Si 1.916 1.105 -3.167", "Si 0.000 -2.212 -3.167", "Si 1.933 1.116 3.167", "Si 0.000 -2.233 3.167", "Si -1.933 1.116 3.167", "Si 0.000 0.000 3.942"], "at_the_reference": ["Ga 0.000 0.000 0.000", "Si 1.940 1.121 -0.789", "Si 0.000 -2.241 -0.789", "Si -1.941 1.120 -0.790", "Si 0.000 0.000 2.378", "Si -0.001 -2.239 -3.133", "Si 1.939 1.120 -3.133", "Si -1.940 1.120 -3.132", "Si 1.939 3.329 -0.010", "Si 3.852 0.015 -0.010", "Si -1.915 -1.105 3.154", "Si -1.913 -3.343 -0.010", "Si 1.914 -1.105 3.155", "Si 1.913 -3.343 -0.010", "Si -3.852 0.016 -0.010", "Si 0.000 2.211 3.154", "Si -1.939 3.329 -0.010"]}, "notes_on_the_results": {"doubts": ["On annealing, donors are measured to lower this fault's energy, and acceptors to leave it unchanged. Like calculations in our DFT code partly miss that: they bind P, As and Sb with their electrons, but also B and Ga with their holes, and they repel ionised P."]}, "run_times": ["r²SCAN relaxation of the perfect crystal, in VASP (2 atoms): 40 s on 16 vCPUs (AMD EPYC).", "r²SCAN relaxation of a fault, with single points of it and of the perfect crystal, in VASP (16 atoms): 158 s on 32 vCPUs (AMD EPYC).", "a search of a guest's sites and forms on the learned potential PET-MAD (192 atoms): 78 s on 16 vCPUs (AMD EPYC).", "r²SCAN runs of the wide cell without a guest, in VASP, 2 runs (192 atoms): 502 to 1,831 s each on 32 vCPUs (AMD EPYC).", "r²SCAN relaxation and single point of a guest at one site, in VASP, 6 runs (192 atoms): 1,780 to 2,346 s each on 32 vCPUs (AMD EPYC).", "HSE06 single points on r²SCAN's structures, in VASP, 3 runs (192 atoms): 1,131 to 2,963 s each on 32 vCPUs (AMD EPYC).", "PBEsol search for the perfect crystal's volume, in VASP (2 atoms): 10 s on 16 vCPUs (Intel Xeon).", "PBEsol single points on r²SCAN's structures, in VASP, 3 runs (192 atoms): 202 to 266 s each on 32 vCPUs (AMD EPYC)."]}